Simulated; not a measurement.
{"title": "A matched pair for the selective deposition of SiGe or Ge: Ge₂H₆, with no inhibitor, on bare Si and on SiO₂", "precursor": "Ge₂H₆ [digermane]", "series": ["Selective deposition: Ge₂H₆ [digermane], with no inhibitor, on two surfaces. The first is each member in turn, and the second is amorphous SiO₂ with 4.1 OH per nm²", "Selective deposition: each precursor, with no inhibitor, on two surfaces. The first is bare Si(100), with buckled dimers (p(2×2)), and the second is amorphous SiO₂ with 4.1 OH per nm²", "Selective deposition: Ge₂H₆ [digermane], with no inhibitor, on two surfaces. The first is bare Si(100), with buckled dimers (p(2×2)), and the second is each member in turn"], "method": "Plane-wave PAW DFT, on periodic slabs. Learned potentials quenched any glass and proposed the poses and paths, and r²SCAN+rVV10 refined the lowest, so it gives the structures, bond lengths and charges. The other functionals' energies are single points on those structures, with hybrids only where the slab has a gap. A lower pose or path may exist, and only a few sorts of first reaction were searched.", "known_errors": "Such calculations failed our test of whether they predict a measured selectivity. A kinetic rule, which we fixed beforehand, turned their energies into a call of growth on one surface, on the other, or with no selectivity. It was right for 22 of 50 published cases (44%), where always saying “no selectivity” is right for 25. Of the 25 selective cases it got 6 and had 3 backwards, and it called 9 of the other 25 selective. Where all the functionals agreed it was right for 19 of 38. On 24 further cases it got 11, as does that same guess. This tests the slabs, the energies and that rule together, and says nothing of any one energy's accuracy. The simpler comparisons of rates that are given here weren't tested themselves, and neither they nor the methods' agreement should be read as a forecast of whether or where a film grows. Each surface is one small, ideal patch, which is taken to stay as it is. A rate is that of the most reactive site that was found, however scarce, so a face with few such sites can seem as reactive as one with many. Steps, grain boundaries, dirt, later reactions, the precursor's decomposition in the gas and the growth of nuclei are left out, so a ratio of first steps' rates isn't a film's selectivity. This method's transition states missed our check against measurements: r²SCAN+rVV10 put 18 of 19, mostly of small molecules on silicon and metals, lower against the gas than experiments do, and was off by 0.38 eV on average (76% of their mean size, or 3.7 decades in a rate at 250 °C), and rev-vdW-DF2 by 0.30 eV (59%). A second check judged r²SCAN+rVV10's mean errors by pass marks that we fixed beforehand. Its measurements are mostly of small molecules, and its desorptions mostly of weakly bound ones, near 200 K. The 55 free-energy barriers to desorption from metals were 22% off, mostly too high, which passes, but is no better than guessing one value for all (rev-vdW-DF2 was 30% off, mostly too low, and misses). Without Au and Ag r²SCAN+rVV10's error is 32%, which would miss. The 31 on bare oxides and graphite were 18% off, which passes (rev-vdW-DF2 was 29% off, and misses). The 20 prefactors of desorption were 1.5 decades off, mostly too high, which only just passes, but is no better than guessing one value for all. The 16 free-energy barriers to a first reaction on metals were 26% off, mostly too low, which misses (rev-vdW-DF2 was 26% off, mostly too low, and misses). The 14 free-energy barriers to a layer's decomposition on metals were 51% off, mostly too high, which misses, and is no better than guessing one value for all (rev-vdW-DF2 was 50% off, and misses). The worst was four times too high, in a perfect layer that left its fragments no free site, and 3 more layers gave no value. The 10 chances that a precursor reacts at a collision were 4.2 decades off, too high in 8, which misses, and is no better than guessing one value for all (rev-vdW-DF2 was 4.0 decades off, too high in 8, and misses). About half of those references are our estimates from the dose that saturates a face, whereas the calculation is for its best site. The 12 chances that H₂ or CH₄ reacts at a collision with a metal were 1.6 decades off, too high in 12, which passes (rev-vdW-DF2 was 1.0 decades off, too high in 10, and passes). The 43 full layers' densities were 27% off, which misses. On metals the outcome was right for 42 of 43 molecules that react on heating, and 18 of 27 that leave whole, which misses. Another 5 of its slowest cases hadn't ended. No rate was checked for a precursor of Mo, Ru or Hf, on a native oxide, or for any precursor on a layer. The SiO₂ slab isn't in its lowest form. The values here count from the slab as it was prepared, unless they say otherwise.", "definitions": "Energies are electronic ones, in eV, with no zero-point term. A binding energy, a top and a reaction energy count from the surface and the molecule apart, and are negative where they lie lower. A reaction's top is its highest saddle, or what stands in for one, and its products may lie higher still. Its barrier is that top above the whole molecule's bound state, as it's given. No barrier was searched between that state and the gas or a path's start, so the desorption barrier is taken as the binding's size. A reaction's values are those of the site where its path was followed, and its product may lie lower at another. A table of the fastest reaction's rates takes each method's own fastest at each temperature. A star marks what is bound to the surface, and ·H a molecule or ligand that has taken up a hydrogen.", "rates": {"about": "Rates are by transition-state theory, from each named method's energies on r²SCAN+rVV10's structures, with a value for each temperature. The spread is the range of the methods' logarithms. rev-vdW-DF2 and optB88-vdW are close kin, so their agreement shows little. Gases are ideal, with their translation, rigid rotation, symmetry number and spin. Calculated vibrations are r²SCAN+rVV10's harmonic ones, of the whole molecule and of the surface's light atoms that it engages. A small imaginary one counts as real, and any under 50 cm⁻¹ is raised to that. Estimated vibrations come from a rule of ours, which turns a gas's rigid motions into soft vibrations and is fitted to calculated ones, so their prefactors are only typical ones. On 919 calculated states, most of them outside that fit, it misses the free energy's thermal part by 12% on average (about 13-fold in a rate at 280 °C), and by far more with bulky ligands, so it's shifted to match a like calculated state where there is one. Every site is taken to cover 0.2 nm², to match the calculated one, to ignore its neighbours and to trap each molecule that strikes it while it's empty. Desorption follows from that by detailed balance. “At once” marks a constant over kT/h, about 10¹³ s⁻¹, where this theory fails and no spread is given. A reaction's rate is how fast an unreacted site is converted for good, if that were its only reaction. A product can fall back until its by-product leaves, or until a further step uses it up, which is assumed to take a second. Only the time that a site spends unreacted is counted, so a rate can exceed that step's. The rate includes the wait for a molecule, so it can't exceed the collisions, and methods that all reach that limit may still differ on the barrier. Tunnelling, other conformers and a weakly bound molecule's free gliding are left out, so the spread isn't the whole error. These are single steps on an ideal face, and not rates of growth.", "celsius": [400, 500, 600], "pressures_Pa": {"precursor": 10}}, "surfaces": {"bare Si": {"is": "bare Si(100), with buckled dimers (p(2×2))", "note": "The p(2×2) buckling stands in for the real face's closely related c(4×2).", "slab's_band_edges_from_the_vacuum_eV": {"r²SCAN+rVV10": {"highest_filled": -5.35, "lowest_empty": -4.9}, "HSE06-D3(BJ)": {"highest_filled": -5.51, "lowest_empty": -4.7}}}, "SiO₂": {"is": "amorphous SiO₂ with 4.1 OH per nm²", "note": "This is one patch of 1.5 nm² of one glass, whose sites differ from each other and from other patches'. It has strained small rings, and hollows about 5 Å deep.", "slab's_band_edges_from_the_vacuum_eV": {"r²SCAN+rVV10": {"highest_filled": -8.15, "lowest_empty": -1.93}, "HSE06-D3(BJ)": {"highest_filled": -9.09, "lowest_empty": -1.75}}}}, "precursor_on_the_clean_surfaces": {"bare Si": {"cell": "1.18 nm², 72 atoms before the gas, 2×2 k-points and 510 eV", "doubts": ["Scissions were searched for within a row of dimers. One across the trough between two rows is given only if a pose fell that way, and its top might be lower, as one molecule's was by 0.25 eV."], "whole_molecule": {"held_by": "one of its H, which bridges to the face's Si", "shortest_distances_Å": {"its H to the face's Si": 1.76}, "its_most_stretched_bond": "Ge–H, by 6%", "binding_energy_eV": {"r²SCAN+rVV10": -0.71, "rev-vdW-DF2": -0.67, "optB88-vdW": -0.77, "HSE06-D3(BJ)": -0.92, "spread": "0.25 eV (35%)"}, "vibrations": "calculated", "desorption": {"log10_prefactor_per_second_at_500_C": 15.6, "log10_rate_constant_per_second": {"r²SCAN+rVV10": [11.4, 11.9, 12.3], "rev-vdW-DF2": [11.6, 12.2, 12.6], "optB88-vdW": [10.9, 11.6, 12.0], "HSE06-D3(BJ)": [9.8, 10.6, 11.1], "spread": [1.8, 1.6, 1.5]}}}, "fastest_reaction_by_r²SCAN+rVV10_at_500_C": {"equation": "Ge₂H₆ → GeH₂(GeH₃)* + H*", "sort": "scission of its Ge–H bond", "lengths_at_its_top_Å": {"Ge–H, parting": 1.65, "Ge–Si, forming": 3.18, "H–Si, forming": 1.87}, "barrier_eV": {"r²SCAN+rVV10": 0.19, "rev-vdW-DF2": 0.2, "optB88-vdW": 0.23, "HSE06-D3(BJ)": 0.28, "spread": "0.09 eV (47%)"}, "top_eV": {"r²SCAN+rVV10": -0.52, "rev-vdW-DF2": -0.47, "optB88-vdW": -0.53, "HSE06-D3(BJ)": -0.64, "spread": "0.17 eV (33%)"}, "reaction_energy_eV": {"rev-vdW-DF2": -2.25, "optB88-vdW": -2.36, "HSE06-D3(BJ)": -2.56}, "vibrations": "calculated and estimated", "log10_prefactor_per_second_at_500_C": 14.1}, "other_reactions": [{"equation": "Ge₂H₆ → GeH₃* + GeH₃* (one of its paths)", "r²SCAN+rVV10": {"reaction_energy_eV": -2.58}, "notes_on_the_results": {"doubts": ["No path was found."]}}, {"equation": "Ge₂H₆ → GeH₃* + GeH₃* (one of its paths)", "doubts": ["Some of these results are doubtful; see the notes after them."], "r²SCAN+rVV10": {"top_eV": 0.0, "reaction_energy_eV": -2.58}, "notes_on_the_results": {"doubts": ["Another proposed path, which might be lower, came to nothing in DFT.", "Its reaction energy is that of a lower form of the product, to which no way was calculated."]}}]}, "SiO₂": {"cell": "1.45 nm², 101 atoms before the gas, 1×1 k-points and 540 eV", "whole_molecule": {"held_by": "1 dihydrogen bond between its H and the face's H", "shortest_distances_Å": {"its H to the face's H": 1.8}, "bader_charge_of_the_bound_molecule_e": 0.05, "binding_energy_eV": {"r²SCAN+rVV10": -0.53, "rev-vdW-DF2": -0.52, "optB88-vdW": -0.73, "HSE06-D3(BJ)": -0.71, "ωB97M-V": -0.58, "spread": "0.21 eV (40%)"}, "vibrations": "calculated", "desorption": {"log10_prefactor_per_second_at_500_C": 15.3, "log10_rate_constant_per_second": {"r²SCAN+rVV10": [12.5, 12.9, 13.2], "rev-vdW-DF2": [12.6, 12.9, 13.2], "optB88-vdW": [11.1, 11.6, 12.0], "HSE06-D3(BJ)": [11.2, 11.8, 12.2], "ωB97M-V": [12.2, 12.6, 12.9], "spread": [1.5, 1.3, 1.2]}}}, "fastest_reaction_by_r²SCAN+rVV10_at_500_C": {"equation": "O–H* + Ge₂H₆ → O–GeH₂(GeH₃)* + H₂", "sort": "exchange of its H with the face's O–H", "lengths_at_its_top_Å": {"O–H, parting": 1.7, "Ge–H, parting": 2.03, "H–H, forming": 0.8, "Ge–O, forming": 2.88}, "barrier_eV": {"r²SCAN+rVV10": 1.74, "rev-vdW-DF2": 1.64, "optB88-vdW": 1.67, "HSE06-D3(BJ)": 1.9, "ωB97M-V": 1.83, "spread": "0.26 eV (15%)"}, "top_eV": {"r²SCAN+rVV10": 1.21, "rev-vdW-DF2": 1.11, "optB88-vdW": 0.94, "HSE06-D3(BJ)": 1.19, "ωB97M-V": 1.24, "spread": "0.30 eV (25%)"}, "reaction_energy_with_the_by_product_in_the_gas_eV": {"r²SCAN+rVV10": -0.38, "rev-vdW-DF2": -0.4, "optB88-vdW": -0.57, "HSE06-D3(BJ)": -0.41, "ωB97M-V": -0.39, "spread": "0.19 eV (50%)"}, "desorption_barrier_of_the_by_product_eV": {"r²SCAN+rVV10": 0.01, "rev-vdW-DF2": 0.01, "optB88-vdW": 0.03, "HSE06-D3(BJ)": 0.04, "ωB97M-V": 0.02, "spread": "0.03 eV"}, "vibrations": "calculated", "log10_prefactor_per_second_at_500_C": 11.7}, "other_reactions": [{"equation": "O–H* + Ge₂H₆ → O–GeH₃* + GeH₄", "r²SCAN+rVV10": {"top_eV": 1.57, "reaction_energy_with_the_by_product_in_the_gas_eV": -0.1}}]}}, "comparison": {"about": "These are calculated steps on ideal slabs, and no forecast of whether or where a film grows, even where the methods agree. A rule that we built on such steps called 22 of 50 published cases of selective deposition rightly (44%), where always saying “no selectivity” gets 25. What follows comes from the same states as the rates above. The precursor's uptake is how often an empty site gains it for at least a second. Where the bound molecule stays that long, every collision is assumed to count, less any that a calculated saddle before that state turns back. Otherwise it's the collisions times the chance of its likeliest reaction that leaves its central atom there. It has a range where a product can fall back or carry that atom off, or where the whole molecule, if it ignored its neighbours, would fill most sites but leaves within a second, as the further step that uses that state up takes a second or no time. Where r²SCAN+rVV10 has a by-product leave within that second, its calculated exit is the further step, and gives no range.", "log10_of_the_precursor's_uptake_on_bare Si_over_that_on_SiO₂": {"r²SCAN+rVV10": [13.4, 11.9, "9.7 to 11.0"], "rev-vdW-DF2": [12.5, 10.4, "8.0 to 10.3"], "optB88-vdW": [11.4, 9.9, "7.6 to 9.5"], "HSE06-D3(BJ)": [13.3, 12.0, 10.2], "spread": [2.0, 2.1, 2.6]}, "at_500_C": "By r²SCAN+rVV10, on bare Si the precursor is taken up by reacting (Ge₂H₆ → GeH₂(GeH₃)* + H*), at about 10^4 s⁻¹. On SiO₂ the precursor is taken up by reacting (O–H* + Ge₂H₆ → O–GeH₂(GeH₃)* + H₂), at about 10^-8 s⁻¹. Its calculated uptake is at least tenfold faster on bare Si by all 4 methods."}, "run_times": {"about": "Measured hours of all the calculations that this pair draws on, most of which other records share. A card is a GPU.", "programs": ["dft", "dft", "PET-MAD-S 1.6.0", "simple-dftd3 1.7"], "r²SCAN+rVV10": {"core_hours": 143.15}, "rev-vdW-DF2": {"core_hours": 8.37}, "optB88-vdW": {"core_hours": 7.85}, "HSE06-D3(BJ)": {"core_hours": 32.58}, "ωB97M-V": {"core_hours": 24.74, "card_hours": 0.01}, "searches, and other runs": {"core_hours": 149.42, "card_hours": 0.16}}}